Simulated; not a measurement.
{"step": "MoF* + H* → Mo* + HF*", "face": "tetragonal MoSi₂(112)", "about": "Part of a network of reactions for the thermal atomic layer deposition of MoSi2 on itself. The slab was cut from the crystal at rev-vdW-DF2's lattice (a = 3.215, c = 7.867 Å), and is 8.3 Å thick, with its lowest 57% of atoms held and Si outermost. In rev-vdW-DF2 it had the lowest surface energy of 19 endings of 9 low-index faces that aren't polar, each in its smallest cell, at chemical potentials midway between those of the film's equilibria with its two neighbouring solids. In rev-vdW-DF2's tests of this slab with Cl, CO and an adatom, a finer k-mesh than the energies' moved an energy of adsorption by up to 0.02 eV (1.8%), a wider cell (where the site was the same) by 0.03 eV (2.3%), and more held layers by 0.09 eV (7.4%), where the percentages are of those energies' mean size. Its outer atoms shift off their symmetric places, in patterns that lie within 0.02 eV a cell of one another. The film is taken to be this form of the crystal, though it may grow in another, or be amorphous.", "method": "Plane-wave PAW DFT in our DFT code. rev-vdW-DF2 made the structures and vibrations, from starts that learned potentials proposed, and r²SCAN+rVV10, optB88-vdW and RPBE are single points on those structures. optB88-vdW is close kin to rev-vdW-DF2, so their agreement shows little, and RPBE has no dispersion, so it binds large fragments too weakly. A star marks what is adsorbed. Each fragment is alone in its cell on a clean face, where a film that grows is crowded and rough. Energies are electronic, with no zero-point energy unless they say so. The slab is Mo24Si60, with its lowest 48 atoms held, in a cell of 1.24 nm² by 25 Å, with a dipole correction. Its k-mesh is 2×2 shifted for structures and 3×3 for energies, which are extrapolated from a Gaussian smearing of 0.2 eV. Each energy had a search for lower electronic states. rev-vdW-DF2's also tested for a magnet, and the other methods have spin only where it found one. Wavenumbers are with the slab held still, so by the reduced mass the stretch of a bond to one of its atoms is too low, by up to about half where that atom is much the lighter. Reactants and products are each at their lowest found, and apart, from runs that aren't among those timed here. Atoms count as bonded within 1.22 times the sum of their covalent radii plus 0.1 Å, and hollows of different stacking aren't told apart.", "search": "The learned potential PET-MAD began 18 scans and 40 guesses with the bonds half made, and refined the lowest, which it also tried at 24 other places. Another learned potential climbed from 32 copies of the lowest tops. DFT tried 2 of the lowest paths, and a lower one may exist. Moves between sites and conformers are taken to be faster than the step. One calculator jumped between all these structures, which is the likely cause of any warning on its trajectory's energy.", "known_errors": ["Against 15 barriers of small molecules on Ru, Rh, Ir and NiAl, derived from measurements (three are those of functionals that match molecular beams, one of them RPBE), the mean absolute error was 0.41 eV (46% of the mean size) in rev-vdW-DF2, 0.50 (55%) in r²SCAN+rVV10, 0.35 (39%) in optB88-vdW and 0.16 (18%) in RPBE. On average rev-vdW-DF2 put the 7 from the gas 0.56 eV (77%) too low, the 5 splittings on the surface 0.29 eV (31%) too low and the 3 recombinations 0.28 eV (22%) too high. In rev-vdW-DF2, 29 differences between them of over 0.2 eV (0.87 on average) were 58% off, and 86% had the right sign. So rev-vdW-DF2 missed our pass mark (0.2 eV and 25%, with differences under 50% off and 85% right in sign). RPBE met it. Trends between faces are barely tested. No measured case had a halogen, a precursor or a large ligand, or was on Mo or a silicide.", "In all 26 whole reactions that were checked against tabulated enthalpies (of metal halides, carbonyls and RuO₄), all four methods put the way from the gaseous precursor to the film too far uphill, by a mean 1.6 to 1.9 eV a molecule (47% to 57% of the mean size). Their spread doesn't show this error, and how it's shared among the steps is unknown.", "A random 162 steps were searched again on PET-MAD alone, about three times as hard and from another seed. In rev-vdW-DF2 its top was over 0.1 eV lower (about 14% of a typical barrier) in 24, and that much higher in 11. Only 10 of the lower ones were converged saddles that lead to the products, and those were at most 0.5 eV lower.", "As a test of the program alone, VASP made r²SCAN+rVV10 single points on the same structures for 1099 steps of smaller fragments without spin. Its barriers differed from our DFT code's by a mean 0.004 eV (0.6% of their mean size), and by at most 0.03."], "outcome": "The top is a saddle that was converged on DFT's forces, with a negative curvature along its mode. DFT relaxations from its two sides gave the structures before and after it. Those could stop at 0.05 eV/Å, so either may be a shelf and no true minimum. It's the highest point of a path of several stages, not all of which DFT followed.", "top_above_the_reactants_eV": {"rev-vdW-DF2": 2.03, "r²SCAN+rVV10": 2.16, "optB88-vdW": 2.1, "RPBE": 1.99, "range": "0.17 eV, 8% of their mean size (0.13 eV without RPBE)"}, "reaction_energy_eV": {"rev-vdW-DF2": 2.06, "r²SCAN+rVV10": 2.22, "optB88-vdW": 2.13, "RPBE": 2.02, "range": "0.20 eV, 9% of their mean size (0.16 eV without RPBE)", "signs": "agree"}, "rates": {"about": "By transition-state theory, at kT/h over the highest in free energy of the top and the two sides, with no tunnelling, diffusion or count of equivalent paths. Where two fragments meet, a constant is per site, and is to be multiplied by both coverages. The adsorbate's atoms vibrate harmonically on a rigid slab, with imaginary modes and those under 50 cm⁻¹ raised to that, which understates the entropy of what is loosely bound.", "°C": [200, 300, 400], "forward": {"rev-vdW-DF2_zero_point_change_to_the_top_eV": 0.04, "rev-vdW-DF2_prefactor_over_the_top_at_300_°C_per_s": "1.9e+13", "log10_rate_constant_per_s": {"rev-vdW-DF2": [-8.8, -4.9, -2.1], "r²SCAN+rVV10": [-10.2, -6.0, -3.1], "optB88-vdW": [-9.5, -5.5, -2.7], "RPBE": [-8.4, -4.5, -1.8], "range": [1.8, 1.5, 1.3], "range_without_RPBE": [1.4, 1.1, 1.0]}}, "backward": {"rev-vdW-DF2_zero_point_change_to_the_top_eV": 0.0, "rev-vdW-DF2_prefactor_over_the_top_at_300_°C_per_s": "1.2e+12", "log10_rate_constant_per_s": {"rev-vdW-DF2": [12.5, 12.4, 12.3], "r²SCAN+rVV10": [12.7, 12.6, 12.5], "optB88-vdW": [12.4, 12.4, 12.3], "RPBE": [12.4, 12.4, 12.3], "range": [0.3, 0.2, 0.2], "range_without_RPBE": [0.3, 0.2, 0.2]}}}, "in_rev-vdW-DF2": {"apart": {"MoF*": "Mo to 2 Mo and 5 Si", "H*": "H to 1 Si", "Mo*": "Mo to 2 Mo and 5 Si", "HF*": "no bond to the slab"}, "along_the_path": {"before": {"eV_against_the_top_on_the_structures_mesh": -0.21, "parting_Mo1–F2_Å": 2.37, "forming_F2–H3_Å": 0.98, "bonded": "Mo to 2 Mo and 5 Si"}, "top": {"eV_against_the_top_on_the_structures_mesh": 0.0, "parting_Mo1–F2_Å": 3.32, "forming_F2–H3_Å": 0.95, "bonded": "Mo to 2 Mo and 5 Si"}, "after": {"eV_against_the_top_on_the_structures_mesh": -0.01, "parting_Mo1–F2_Å": 3.75, "forming_F2–H3_Å": 0.95, "bonded": "Mo to 2 Mo and 5 Si"}}, "at_the_top": {"bonds_to_the_slab_Å": {"Mo1–Si(s)": [2.47, 2.48, 2.49, 2.5, 2.5], "Mo1–Mo(s)": [3.22, 3.22]}, "own_bonds_Å": {"F2–H3": 0.95}, "bader_charge_e": 0.05, "bader_charges_e": {"Mo1": 0.13, "F2": -0.74, "H3": 0.66}, "work_function_eV": {"clean": 4.58, "with_it": 4.62}, "d_band_centre_of_the_bonded_atoms_when_clean_eV": -0.28, "largest_move_of_a_slab_atom_Å": 0.27, "wavenumbers_cm-1": "42i 48 95 160 175 213 381 393 3552", "structure_Å": "Mo1 0.00 0.00 0.72; F2 -1.41 -2.43 2.49; H3 -1.40 -3.06 1.78; Si(s) 0.07 0.08 -1.77; Mo(s) 2.52 -0.70 -1.16; Mo(s) -0.73 2.52 -1.15; Si(s) -1.54 -1.51 -0.53; Si(s) 1.62 1.61 -0.29; Si(s) 0.89 -2.22 0.07; Si(s) -2.23 0.87 0.11"}}, "notes": ["In rev-vdW-DF2, r²SCAN+rVV10, optB88-vdW, RPBE the top lies below the reactants or the products, so the barrier is only the rise to the higher of those."], "run_times": ["a search for a fragment's poses with the learned potential PET-MAD (86 atoms): 190 s on 16 vCPUs (AMD EPYC).", "a search for a step's saddles with the learned potential PET-MAD (87 atoms): 2,357 s on 16 vCPUs (AMD EPYC).", "rev-vdW-DF2 search for a saddle and its ends in our DFT code, with the learned potential PET-MAD choosing the steps (87 atoms): 814 s on 16 vCPUs (AMD EPYC).", "rev-vdW-DF2 relaxation of a slab in our DFT code (84 atoms): 23 s on 16 vCPUs (AMD EPYC).", "rev-vdW-DF2 single point on a slab in our DFT code, with a search for lower electronic states, 3 runs (84 to 87 atoms): 16 to 269 s each on 16 vCPUs (AMD EPYC).", "r²SCAN+rVV10 single point on a slab in our DFT code, with a search for lower electronic states, 2 runs (84 to 87 atoms): 92 to 136 s each on 16 vCPUs (AMD EPYC).", "optB88-vdW single point on a slab in our DFT code, with a search for lower electronic states, 2 runs (84 to 87 atoms): 29 to 51 s each on 16 vCPUs (AMD EPYC).", "RPBE single point on a slab in our DFT code, with a search for lower electronic states, 2 runs (84 to 87 atoms): 35 to 41 s each on 16 vCPUs (AMD EPYC).", "searches for saddles and their ends with a learned potential, and not DFT (87 atoms): 37 s on one shared H100.", "rev-vdW-DF2 force constants of an adsorbate by finite differences in our DFT code (87 atoms): 251 s on 16 vCPUs (AMD EPYC)."]}